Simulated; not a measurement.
{"formula": "Na8TiAs4", "space_group": "Fd-3m", "property": "lattice thermal conductivity", "of": {"temperature_K": 600}, "method": {"name": "the phonons' Boltzmann equation with three-phonon, four-phonon and isotope scattering, and wave-like tunnelling between branches, on forces from r²SCAN", "program": "The DFT code, phono3py 4.13 and FourPhonon 1.3, with our own scripts for the force constants", "known_error": "In our tests near 300 K, some in PBEsol, crystals that were too anharmonic for this method or had imaginary modes came out at 0.3 to 4 times the measured value."}, "notes": ["The crystal is taken as perfectly ordered, and any mixing of its elements on one kind of site, as in a solid solution, would usually lower the conductivity, and greatly if their masses differ widely.", "An element's sites are numbered in the order in which the structure lists them.", "Wavevectors q are in the reciprocal axes of the conventional cell.", "The remaining notes are on the crystal's structure and ground state.", "The gap in r²SCAN is typically 20 to 30% too narrow, by our tests."], "caution": "Some of these results are doubtful; see the notes after them.", "structure": {"origin_choice": 2, "cell": {"a": 13.719}, "sites": [["Na", "16c", 0, 0, 0], ["Na", "48f", 0.4039, 0.125, 0.125], ["Ti", "8a", 0.125, 0.125, 0.125], ["As", "32e", 0.23, 0.23, 0.23]], "relaxed_in": "r²SCAN", "starting_structure": "a calculated one from the Materials Project"}, "values": {"conductivity_W_per_m_K": null}, "ground_state": {"method": "r²SCAN", "program": "dft", "energy_above_hull_meV_per_atom": 0, "magnetic_order": "none"}, "notes_on_the_results": {"notes": ["The conductivity isn't settled, since in displacements as large as thermal motion's at 600 K the cubic forces are 30.6% of the harmonic ones, and we trust force constants of the lattice at rest only up to 30%. Its phonons' widths are on average 6.0% of their frequencies. The fitted force constants give no imaginary phonon.", "The solution itself came to 0.81 W/(m K), as a mean over directions. That and the figures below may be far off, and count as no values. In our tests, crystals that were too anharmonic mostly came out at 0.4 to 0.9 times their measured conductivities, but CuI at 4 times. The force constants were fitted to the forces in 30 randomly displaced supercells, with Born charges found by perturbation theory with r²SCAN.", "The heat capacity is 1.65 MJ/(m³ K). In displacements as large as classical thermal motion's, the cubic forces are 31% of the harmonic ones. The strongest bonds set that figure, which says little of a loosely held atom. Over all the modes, most of which carry little heat, the phonons' widths are on average 6.0% of their frequencies, and would be 3.5% without four-phonon scattering. Four-phonon collisions make 14% of the scattering of those that carry the heat.", "Half of the heat is carried by phonons below 37 cm⁻¹, and nine tenths below 104, in a spectrum that reaches 318 and whose widest gap runs from 231 to 299. Half is carried by free paths of over 11 nm, in modes that hold 0.63% of the heat capacity. Half is carried by phonons that are faster than 2.2 km/s, and half by those that live longer than 3.5 ps. These medians follow whichever modes still carry the heat, so more scattering can raise them.", "By frequency, in steps of 20 cm⁻¹ from zero, the shares of the heat are 17, 39, 21, 7, 6, 3 and 3%, with 5% above 140. By branch, counted from the lowest at each wavevector, the first 6 carry 24, 25, 30, 1, 3 and 1%, and the other 72 together 17%.", "These are the 8 modes with the largest shares of the heat on this mesh of 343 wavevectors, each with its number of equivalent wavevectors, its frequency, speed and lifetime, and their joint share: branch 3 at q = (1/7, 1/7, 1/7), ×8, 26 cm⁻¹, 4.3 km/s, 8.2 ps, 8.0%; branch 3 at q = (2/7, 0, 0), ×6, 27 cm⁻¹, 3.8 km/s, 11 ps, 6.1%; branch 2 at q = (1/7, 1/7, 1/7), ×8, 13 cm⁻¹, 2.2 km/s, 20 ps, 5.1%; branch 1 at q = (1/7, 1/7, 1/7), ×8, 13 cm⁻¹, 2.2 km/s, 20 ps, 5.1%; branch 3 at q = (3/7, 1/7, 1/7), ×24, 46 cm⁻¹, 3.6 km/s, 3.2 ps, 4.7%; branch 1 at q = (3/7, 1/7, 1/7), ×24, 27 cm⁻¹, 2.5 km/s, 5.5 ps, 3.8%; branch 3 at q = (2/7, 2/7, 0), ×12, 40 cm⁻¹, 3.6 km/s, 4.3 ps, 3.6%; branch 2 at q = (3/7, 1/7, 1/7), ×24, 28 cm⁻¹, 2.3 km/s, 5.1 ps, 3.0%. The modes nearest Γ also stand for the longer waves that the mesh misses, so their shares, and those of the lowest frequencies, depend on the mesh.", "It would be 14% higher without four-phonon scattering, the same with one isotope of each element, and the same by relaxation times. Tunnelling between modes gives 38% of it, or 0.30 W/(m K), which is left out of the shares of the heat above. Our own correction for the longest sound waves, which phono3py's mesh samples poorly, gives 9% of the conductivity. In grains of 100 nm, whose walls scatter every phonon, it is 0.73 W/(m K), or 90% as much. That includes 0.30 W/(m K) of tunnelling, which was calculated again with the walls' scattering added to the modes' widths. Of the heat in those grains, tunnelling aside, half is carried below 40 cm⁻¹ and nine tenths below 113, and the lowest three branches carry 75%. Tunnelling isn't calculated again for the mean values without four-phonon scattering and with one isotope of each element, but is held at 0.30 W/(m K).", "By the fitted force constants, the lowest optical mode at Γ is 80 cm⁻¹, with 77% of its kinetic energy on As and 23% on Na (23% on Na2); and the lowest mode of the waves that double the cell, at L, is 37 cm⁻¹, moving the atoms mostly across the wavevector, with 60% of its kinetic energy on As, 30% on Na (20% on Na2) and 10% on Ti. Under 40 cm⁻¹ the fit can be off by tens of cm⁻¹, and can hide a weak instability. A mode can be low because its atoms are heavy, so these shares needn't show which atom is held most loosely.", "At 600 K its phonons are strongly damped. Heat then also shifts their frequencies, which is left out, and can change the value by a third or more.", "A separate calculation of its harmonic spectrum, by frozen waves, found no imaginary mode at its own wavevectors."]}, "run_times": {"this_property": ["Drawing of randomly displaced supercells: 2 s on 4 vCPUs (AMD EPYC).", "r²SCAN single point, 34 runs: from 12 s (104 atoms, 2 k-points) to 2.1 min (130 atoms, 2×2×2 k-mesh) on 16 vCPUs (AMD EPYC), summing to 18 min.", "r²SCAN DFPT permittivity and Born charges with their ground state (26 atoms, 3×3×3 k-mesh, further k-points of its own for the field's response): 21 s on 16 vCPUs (AMD EPYC).", "phono3py and FourPhonon, phonon Boltzmann transport with three-phonon scattering and randomly sampled four-phonon processes, after a fit of force constants to given forces (26 atoms, 343 three-phonon q-points): 1.7 min on 16 vCPUs (Intel Xeon).", "Together these used 5.4 vCPU-hours."]}}